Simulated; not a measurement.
{"formula": "La2MnIr2", "space_group": "Immm", "property": "plasma frequency and Fermi velocity", "method": {"name": "r²SCAN", "program": "The DFT code and BoltzTraP2 26.3.1", "known_error": "In our tests on 28 metals, its plasma frequencies missed the measured ones by 13% in the median and were mostly too high, most of all in the magnets Fe and FeSn, at 1.7 and 2.6 times the measured."}, "notes": ["BoltzTraP2 interpolated the bands from 2076 irreducible k-points. The sums over the Fermi surface are at 300 K, without spin–orbit coupling, averaged over magnetic domains. The plasma frequency is Drude's, unscreened. All electrons are taken to have one mean free path λ, which isn't calculated. Correlations that make electrons heavier are left out.", "These are the figures of the magnetic order that is given, and can change much with that order.", "The remaining notes are on the crystal's structure and ground state.", "r²SCAN can give a metal moments that are too large, or that the real one lacks, and can choose the wrong order."], "caution": "The crystal's structure or ground state is in some doubt; see the notes after the results.", "values": {"plasma_frequency_eV": 2.84, "rms_fermi_velocity_1e5_m_per_s": 3.15, "resistivity_times_mean_free_path_1e-16_ohm_m2": 21.3, "lowest_plasma_frequency_eV": 2.38, "highest_plasma_frequency_eV": 3.46, "resistivity_times_mean_free_path_along_best_axis_1e-16_ohm_m2": 14.8, "resistivity_times_mean_free_path_along_worst_axis_1e-16_ohm_m2": 27.7}, "structure": {"cell": {"a": 4.283, "b": 5.894, "c": 8.815}, "sites": [["La", "4i", 0, 0, 0.3037], ["Mn", "2b", 0, 0.5, 0.5], ["Ir", "4g", 0, 0.2505, 0]], "relaxed_in": "r²SCAN", "starting_structure": "a calculated one from the Alexandria database"}, "ground_state": {"method": "r²SCAN", "program": "dft", "energy_above_hull_meV_per_atom": 4, "magnetic_order": "antiferromagnetic"}, "notes_on_the_results": {"notes": ["The plasma frequency is 3.46 eV along c, 2.56 along b and 2.38 along a, with a root mean square of 2.84. On their own k-mesh, these sums have 0.69 states per eV and atom at the Fermi level.", "The resistivity times λ is 14.8 × 10⁻¹⁶ Ω m² along c, 26.6 along b and 27.7 along a, with a harmonic mean of 21.3.", "The remaining notes are on the crystal's structure and ground state.", "In its magnetic order, a distortion strains the crystal by up to 0.6% and shifts atoms by up to 0.02 Å, which is averaged out in the structure that is given."]}, "run_times": {"this_property": ["r²SCAN single point with band energies, 11 runs (10 atoms, 384 k-points, spin-polarised): from 37 s (bands at 109 k-points) to 91 s (bands at 519 k-points) on 16 vCPUs (AMD EPYC), summing to 10 min.", "BoltzTraP2, band interpolation and Boltzmann transport, 4 runs (10 atoms, 12 bands): from 3 s (109 irreducible k-points) to 19 s (2,076 irreducible k-points) on 4 vCPUs, summing to 33 s.", "Together these used 2.8 vCPU-hours."]}}